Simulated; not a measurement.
{"material": "amorphous Ba₀.₇Zr₀.₃O₁.₃ on GaN", "family": "amorphous insulators on GaN and silicon carbide", "design": {"channel": "GaN", "host": "Ba", "guest": "Zr", "share": 0.3, "nitrogen": 0}, "what": "one periodic stack of amorphous Ba₀.₇Zr₀.₃O₁.₃ and GaN(0001), with two interfaces", "formula": "Ba30Ga120Zr13H18N120O65", "method": "Quenched from the melt with the learned potential PET-MAD, and partly relaxed in r²SCAN with the channel's inner planes held. The barriers use this stack's line-up, HSE06 edges for the channel, and dielectric-dependent PBE0 edges for the vibrating glass. The channel is two mirrored halves, whose backs are capped with hydrogen and face each other across a gap.", "check_against_measurements": {"summary": "Barriers for holes were compared with 18 photoemission values from three groups, mostly of simple oxides on GaN. A change of insulator within one group's values was 0.63 eV off, against 1.03 eV for predicting no change, but among the metal oxides alone it was hardly better than predicting no change. Barriers for electrons failed the same check (1.6 eV off, no better than no change), and oxynitrides, the interface's own dipole and the other properties are unchecked.", "properties": {"barrier for holes": {"bar": "missed, with an error in a change of 0.63 eV, where 0.5 was allowed and predicting no change gives 1.03", "least_change_taken_as_resolved": "0.65 eV"}}, "failed": {"barrier for electrons": "an error in a change of 1.63 eV, against a bar of 0.50 and 1.60 for predicting no change"}}, "known_limit": "Against 12 measured cases on GaN and SiC, ten of this method's conduction edges were within about 0.8 eV, as often high as low. MgO's was about 3 eV too low, and that of an oxide of Al and Ti 1.5 eV too high. So a change in the barrier for electrons between insulators was no better than predicting none.", "caveats": ["By our own rule, a cell is partly crystallised if its cations' strongest Bragg peak is over half a perfect crystal's. Glassy ones have 0.15 to 0.4 of it, and some lie between.", "The hybrid's gaps of these glasses can miss those of real films by about 2 eV either way. Silica's is 9.9 eV against a measured 8.9 (Afanas'ev and Stesmans, 2000), and MgO's barriers on GaN are 2.3 eV for holes and 0.1 for electrons, against a measured 1.2 and 2.8 (Supardan and colleagues, 2019)."], "quench_ps": 13.8, "partly_crystallised": false, "strongest_bragg_peak_of_the_cations": 0.359, "barriers_ev": {"electrons": 0.694, "holes": 1.037}, "r2scan_gap_at_one_k_point_ev": 2.309, "largest_force_left_ev_angstrom": 0.284, "structure_from_learned_potential": {"lattice_angstrom": [[9.567, 5.524, 0.0], [-9.567, 5.524, 0.0], [0.0, 0.0, 51.338]], "sites_fractional": [["Ga", 0.9921, 0.4933, 0.5479], ["Ga", 0.1643, 0.825, 0.5485], ["Ga", 0.9992, 0.9986, 0.5475], ["Ga", 0.1633, 0.3317, 0.5498], ["Ga", 0.3403, 0.669, 0.5499], ["Ga", 0.3274, 0.1616, 0.5444], ["Ga", 0.5001, 0.4964, 0.538], ["Ga", 0.6719, 0.8269, 0.5477], ["Ga", 0.4995, 0.0037, 0.5465], ["Ga", 0.6615, 0.3444, 0.5476], ["Ga", 0.8305, 0.6608, 0.5376], ["Ga", 0.8286, 0.1604, 0.5505], ["N", 0.167, 0.6606, 0.5358], ["N", 0.3264, 0.9927, 0.5337], ["N", 0.1627, 0.167, 0.5343], ["N", 0.3323, 0.4992, 0.5349], ["N", 0.5053, 0.8352, 0.5353], ["N", 0.4931, 0.3268, 0.5316], ["N", 0.6652, 0.6628, 0.531], ["N", 0.8322, 0.9972, 0.5347], ["N", 0.6675, 0.1748, 0.5358], ["N", 0.8319, 0.496, 0.5321], ["N", 0.9999, 0.8294, 0.5342], ["N", 0.9963, 0.328, 0.5357], ["Ga", 0.1667, 0.6658, 0.4973], ["Ga", 0.3326, 0.9984, 0.496], ["Ga", 0.1658, 0.1676, 0.4964], ["Ga", 0.3295, 0.4997, 0.4959], ["Ga", 0.5004, 0.8334, 0.497], ["Ga", 0.4997, 0.3305, 0.4942], ["Ga", 0.6664, 0.6684, 0.4933], ["Ga", 0.8333, 0.0007, 0.4969], ["Ga", 0.6679, 0.1678, 0.4973], ["Ga", 0.8335, 0.4968, 0.4946], ["Ga", 0.0034, 0.8361, 0.4954], ["Ga", 0.9989, 0.3315, 0.4974], ["N", 0.0, 0.5, 0.4835], ["N", 0.1667, 0.8333, 0.4835], ["N", 0.0, 0.0, 0.4835], ["N", 0.1667, 0.3333, 0.4835], ["N", 0.3333, 0.6667, 0.4835], ["N", 0.3333, 0.1667, 0.4835], ["N", 0.5, 0.5, 0.4835], ["N", 0.6667, 0.8333, 0.4835], ["N", 0.5, 0.0, 0.4835], ["N", 0.6667, 0.3333, 0.4835], ["N", 0.8333, 0.6667, 0.4835], ["N", 0.8333, 0.1667, 0.4835], ["Ga", 0.0, 0.5, 0.4453], ["Ga", 0.1667, 0.8333, 0.4453], ["Ga", 0.0, 0.0, 0.4453], ["Ga", 0.1667, 0.3333, 0.4453], ["Ga", 0.3333, 0.6667, 0.4453], ["Ga", 0.3333, 0.1667, 0.4453], ["Ga", 0.5, 0.5, 0.4453], ["Ga", 0.6667, 0.8333, 0.4453], ["Ga", 0.5, 0.0, 0.4453], ["Ga", 0.6667, 0.3333, 0.4453], ["Ga", 0.8333, 0.6667, 0.4453], ["Ga", 0.8333, 0.1667, 0.4453], ["N", 0.1667, 0.6667, 0.4329], ["N", 0.3333, 1.0, 0.4329], ["N", 0.1667, 0.1667, 0.4329], ["N", 0.3333, 0.5, 0.4329], ["N", 0.5, 0.8333, 0.4329], ["N", 0.5, 0.3333, 0.4329], ["N", 0.6667, 0.6667, 0.4329], ["N", 0.8333, 1.0, 0.4329], ["N", 0.6667, 0.1667, 0.4329], ["N", 0.8333, 0.5, 0.4329], ["N", 0.0, 0.8333, 0.4329], ["N", 1.0, 0.3333, 0.4329], ["Ga", 0.1667, 0.6667, 0.3948], ["Ga", 0.3333, 1.0, 0.3948], ["Ga", 0.1667, 0.1667, 0.3948], ["Ga", 0.3333, 0.5, 0.3948], ["Ga", 0.5, 0.8333, 0.3948], ["Ga", 0.5, 0.3333, 0.3948], ["Ga", 0.6667, 0.6667, 0.3948], ["Ga", 0.8333, 1.0, 0.3948], ["Ga", 0.6667, 0.1667, 0.3948], ["Ga", 0.8333, 0.5, 0.3948], ["Ga", 0.0, 0.8333, 0.3948], ["Ga", 1.0, 0.3333, 0.3948], ["N", 0.0, 0.5, 0.3823], ["N", 0.1667, 0.8333, 0.3823], ["N", 0.0, 0.0, 0.3823], ["N", 0.1667, 0.3333, 0.3823], ["N", 0.3333, 0.6667, 0.3823], ["N", 0.3333, 0.1667, 0.3823], ["N", 0.5, 0.5, 0.3823], ["N", 0.6667, 0.8333, 0.3823], ["N", 0.5, 0.0, 0.3823], ["N", 0.6667, 0.3333, 0.3823], ["N", 0.8333, 0.6667, 0.3823], ["N", 0.8333, 0.1667, 0.3823], ["Ga", 0.0, 0.5, 0.3442], ["Ga", 0.1667, 0.8333, 0.3442], ["Ga", 0.0, 0.0, 0.3442], ["Ga", 0.1667, 0.3333, 0.3442], ["Ga", 0.3333, 0.6667, 0.3442], ["Ga", 0.3333, 0.1667, 0.3442], ["Ga", 0.5, 0.5, 0.3442], ["Ga", 0.6667, 0.8333, 0.3442], ["Ga", 0.5, 0.0, 0.3442], ["Ga", 0.6667, 0.3333, 0.3442], ["Ga", 0.8333, 0.6667, 0.3442], ["Ga", 0.8333, 0.1667, 0.3442], ["N", 0.1667, 0.6667, 0.3317], ["N", 0.3333, 1.0, 0.3317], ["N", 0.1667, 0.1667, 0.3317], ["N", 0.3333, 0.5, 0.3317], ["N", 0.5, 0.8333, 0.3317], ["N", 0.5, 0.3333, 0.3317], ["N", 0.6667, 0.6667, 0.3317], ["N", 0.8333, 1.0, 0.3317], ["N", 0.6667, 0.1667, 0.3317], ["N", 0.8333, 0.5, 0.3317], ["N", 0.0, 0.8333, 0.3317], ["N", 1.0, 0.3333, 0.3317], ["H", 0.3333, 1.0, 0.3118], ["H", 0.1667, 0.1667, 0.3118], ["H", 0.3333, 0.5, 0.3118], ["H", 0.5, 0.8333, 0.3118], ["H", 0.6667, 0.6667, 0.3118], ["H", 0.6667, 0.1667, 0.3118], ["H", 0.8333, 0.5, 0.3118], ["H", 0.0, 0.8333, 0.3118], ["H", 1.0, 0.3333, 0.3118], ["Ga", 0.0088, 0.5008, 0.9978], ["Ga", 0.1641, 0.8361, 0.9997], ["Ga", 0.0062, 0.0098, 0.9968], ["Ga", 0.1964, 0.3414, 0.0008], ["Ga", 0.3328, 0.6751, 0.9995], ["Ga", 0.351, 0.1706, 0.0051], ["Ga", 0.4842, 0.4933, 0.001], ["Ga", 0.667, 0.8383, 0.996], ["Ga", 0.4989, 0.0167, 0.0032], ["Ga", 0.6529, 0.3163, 0.0033], ["Ga", 0.8208, 0.6611, 0.9974], ["Ga", 0.8335, 0.1692, 0.9991], ["N", 0.1637, 0.6701, 0.0124], ["N", 0.325, 0.9939, 0.0154], ["N", 0.1763, 0.1665, 0.0126], ["N", 0.3355, 0.5155, 0.015], ["N", 0.5022, 0.8448, 0.0105], ["N", 0.5051, 0.3441, 0.0154], ["N", 0.6565, 0.6656, 0.0109], ["N", 0.8361, 0.0021, 0.0107], ["N", 0.6739, 0.1665, 0.0156], ["N", 0.8301, 0.4921, 0.0094], ["N", 0.9929, 0.8325, 0.0099], ["N", 0.0137, 0.3335, 0.0099], ["Ga", 0.1666, 0.6671, 0.0502], ["Ga", 0.3316, 0.9978, 0.0524], ["Ga", 0.166, 0.1657, 0.0508], ["Ga", 0.3336, 0.5021, 0.0518], ["Ga", 0.5011, 0.8342, 0.0496], ["Ga", 0.5012, 0.3358, 0.0526], ["Ga", 0.6654, 0.6672, 0.0495], ["Ga", 0.8334, 0.9997, 0.0492], ["Ga", 0.6683, 0.1664, 0.0524], ["Ga", 0.8341, 0.5001, 0.0494], ["Ga", 0.9989, 0.8336, 0.0491], ["Ga", 0.0019, 0.3336, 0.0494], ["N", 0.0, 0.5, 0.0631], ["N", 0.1667, 0.8333, 0.0631], ["N", 0.0, 0.0, 0.0631], ["N", 0.1667, 0.3333, 0.0631], ["N", 0.3333, 0.6667, 0.0631], ["N", 0.3333, 0.1667, 0.0631], ["N", 0.5, 0.5, 0.0631], ["N", 0.6667, 0.8333, 0.0631], ["N", 0.5, 0.0, 0.0631], ["N", 0.6667, 0.3333, 0.0631], ["N", 0.8333, 0.6667, 0.0631], ["N", 0.8333, 0.1667, 0.0631], ["Ga", 0.0, 0.5, 0.1012], ["Ga", 0.1667, 0.8333, 0.1012], ["Ga", 0.0, 0.0, 0.1012], ["Ga", 0.1667, 0.3333, 0.1012], ["Ga", 0.3333, 0.6667, 0.1012], ["Ga", 0.3333, 0.1667, 0.1012], ["Ga", 0.5, 0.5, 0.1012], ["Ga", 0.6667, 0.8333, 0.1012], ["Ga", 0.5, 0.0, 0.1012], ["Ga", 0.6667, 0.3333, 0.1012], ["Ga", 0.8333, 0.6667, 0.1012], ["Ga", 0.8333, 0.1667, 0.1012], ["N", 0.1667, 0.6667, 0.1136], ["N", 0.3333, 1.0, 0.1136], ["N", 0.1667, 0.1667, 0.1136], ["N", 0.3333, 0.5, 0.1136], ["N", 0.5, 0.8333, 0.1136], ["N", 0.5, 0.3333, 0.1136], ["N", 0.6667, 0.6667, 0.1136], ["N", 0.8333, 1.0, 0.1136], ["N", 0.6667, 0.1667, 0.1136], ["N", 0.8333, 0.5, 0.1136], ["N", 0.0, 0.8333, 0.1136], ["N", 1.0, 0.3333, 0.1136], ["Ga", 0.1667, 0.6667, 0.1518], ["Ga", 0.3333, 1.0, 0.1518], ["Ga", 0.1667, 0.1667, 0.1518], ["Ga", 0.3333, 0.5, 0.1518], ["Ga", 0.5, 0.8333, 0.1518], ["Ga", 0.5, 0.3333, 0.1518], ["Ga", 0.6667, 0.6667, 0.1518], ["Ga", 0.8333, 1.0, 0.1518], ["Ga", 0.6667, 0.1667, 0.1518], ["Ga", 0.8333, 0.5, 0.1518], ["Ga", 0.0, 0.8333, 0.1518], ["Ga", 1.0, 0.3333, 0.1518], ["N", 0.0, 0.5, 0.1642], ["N", 0.1667, 0.8333, 0.1642], ["N", 0.0, 0.0, 0.1642], ["N", 0.1667, 0.3333, 0.1642], ["N", 0.3333, 0.6667, 0.1642], ["N", 0.3333, 0.1667, 0.1642], ["N", 0.5, 0.5, 0.1642], ["N", 0.6667, 0.8333, 0.1642], ["N", 0.5, 0.0, 0.1642], ["N", 0.6667, 0.3333, 0.1642], ["N", 0.8333, 0.6667, 0.1642], ["N", 0.8333, 0.1667, 0.1642], ["Ga", 0.0, 0.5, 0.2024], ["Ga", 0.1667, 0.8333, 0.2024], ["Ga", 0.0, 0.0, 0.2024], ["Ga", 0.1667, 0.3333, 0.2024], ["Ga", 0.3333, 0.6667, 0.2024], ["Ga", 0.3333, 0.1667, 0.2024], ["Ga", 0.5, 0.5, 0.2024], ["Ga", 0.6667, 0.8333, 0.2024], ["Ga", 0.5, 0.0, 0.2024], ["Ga", 0.6667, 0.3333, 0.2024], ["Ga", 0.8333, 0.6667, 0.2024], ["Ga", 0.8333, 0.1667, 0.2024], ["N", 0.1667, 0.6667, 0.2148], ["N", 0.3333, 1.0, 0.2148], ["N", 0.1667, 0.1667, 0.2148], ["N", 0.3333, 0.5, 0.2148], ["N", 0.5, 0.8333, 0.2148], ["N", 0.5, 0.3333, 0.2148], ["N", 0.6667, 0.6667, 0.2148], ["N", 0.8333, 1.0, 0.2148], ["N", 0.6667, 0.1667, 0.2148], ["N", 0.8333, 0.5, 0.2148], ["N", 0.0, 0.8333, 0.2148], ["N", 1.0, 0.3333, 0.2148], ["H", 0.3333, 1.0, 0.2347], ["H", 0.1667, 0.1667, 0.2347], ["H", 0.3333, 0.5, 0.2347], ["H", 0.5, 0.8333, 0.2347], ["H", 0.6667, 0.6667, 0.2347], ["H", 0.6667, 0.1667, 0.2347], ["H", 0.8333, 0.5, 0.2347], ["H", 0.0, 0.8333, 0.2347], ["H", 1.0, 0.3333, 0.2347], ["O", 0.4549, 0.4278, 0.8987], ["Zr", 0.8604, 0.2619, 0.8806], ["Ba", 0.7316, 0.2898, 0.6091], ["O", 0.6729, 0.2358, 0.8728], ["Ba", 0.7048, 0.9857, 0.6747], ["O", 0.5195, 0.0401, 0.7744], ["Zr", 0.1845, 0.9558, 0.8681], ["O", 0.8398, 0.8693, 0.6442], ["O", 0.3626, 0.6712, 0.5851], ["O", 0.2715, 0.1818, 0.7435], ["O", 0.558, 0.2307, 0.9237], ["Ba", 0.6035, 0.676, 0.8013], ["O", 0.5461, 0.0803, 0.8286], ["O", 0.9894, 0.8102, 0.8776], ["Ba", 0.3114, 0.135, 0.9432], ["Zr", 0.6607, 0.053, 0.8022], ["O", 0.1638, 0.8239, 0.5853], ["Zr", 0.5349, 0.2893, 0.8886], ["O", 0.9486, 0.4849, 0.5823], ["Ba", 0.5716, 0.8746, 0.607], ["Zr", 0.313, 0.0069, 0.6008], ["O", 0.3149, 0.0345, 0.6855], ["Ba", 0.8212, 0.2165, 0.7472], ["O", 0.2521, 0.0823, 0.6314], ["O", 0.0108, 0.9784, 0.5821], ["O", 0.1752, 0.3464, 0.5855], ["Ba", 0.0124, 0.1324, 0.6138], ["O", 0.8203, 0.2516, 0.7985], ["O", 0.666, 0.8437, 0.9604], ["Ba", 0.0538, 0.429, 0.8165], ["O", 0.6416, 0.9539, 0.7217], ["Ba", 0.1749, 0.2916, 0.7092], ["Ba", 0.9897, 0.7534, 0.8132], ["Ba", 0.7092, 0.39, 0.8249], ["O", 0.8859, 0.5834, 0.6859], ["O", 0.7382, 0.6657, 0.8413], ["Ba", 0.6404, 0.5697, 0.6716], ["O", 0.1739, 0.9411, 0.7827], ["Ba", 0.1391, 0.5423, 0.6098], ["O", 0.811, 0.1322, 0.5859], ["Ba", 0.8513, 0.9454, 0.8587], ["O", 0.3429, 0.1713, 0.5799], ["Ba", 0.458, 0.8419, 0.8604], ["O", 0.958, 0.4322, 0.9022], ["O", 0.5079, 0.3467, 0.6446], ["Ba", 0.4303, 0.4034, 0.6015], ["O", 0.9559, 0.5325, 0.8499], ["O", 0.435, 0.5029, 0.7049], ["O", 0.5773, 0.6973, 0.7499], ["Zr", 0.1892, 0.711, 0.9418], ["Ba", 0.2276, 0.7579, 0.6868], ["Ba", 0.5251, 0.4182, 0.7453], ["O", 0.4965, 0.3528, 0.8509], ["O", 0.2471, 0.8674, 0.8435], ["Ba", 0.0216, 0.279, 0.9428], ["O", 0.47, 0.7705, 0.6768], ["O", 0.1342, 0.0589, 0.8444], ["O", 0.6446, 0.7536, 0.891], ["Zr", 0.1083, 0.9799, 0.7492], ["O", 0.0375, 0.5174, 0.9619], ["O", 0.4981, 0.1651, 0.9796], ["Ba", 0.7876, 0.4358, 0.9434], ["O", 0.7621, 0.9882, 0.7726], ["O", 0.9107, 0.3841, 0.6479], ["O", 0.1419, 0.8501, 0.7284], ["Zr", 0.8321, 0.3766, 0.6835], ["O", 0.6455, 0.4221, 0.5784], ["Ba", 0.2528, 0.3178, 0.8639], ["O", 0.7796, 0.6378, 0.9628], ["O", 0.4288, 0.5841, 0.8489], ["O", 0.7244, 0.7758, 0.704], ["Zr", 0.4893, 0.7032, 0.7131], ["Ba", 0.8923, 0.5904, 0.7475], ["Zr", 0.7695, 0.8801, 0.7421], ["O", 0.0386, 0.0584, 0.9618], ["O", 0.3254, 0.6695, 0.9639], ["Ba", 0.8783, 0.7493, 0.6024], ["O", 0.659, 0.9029, 0.8262], ["Ba", 0.9736, 0.8675, 0.6838], ["O", 0.9749, 0.0321, 0.7248], ["Zr", 0.4319, 0.1444, 0.6559], ["O", 0.6318, 0.2002, 0.6742], ["O", 0.4511, 0.0149, 0.631], ["Zr", 0.5871, 0.5846, 0.8688], ["Ba", 0.604, 0.014, 0.9352], ["O", 0.8379, 0.1148, 0.9052], ["O", 0.3092, 0.6858, 0.7246], ["O", 0.3362, 0.7857, 0.9147], ["Ba", 0.8756, 0.8412, 0.9334], ["O", 0.8024, 0.198, 0.965], ["O", 0.3218, 0.1199, 0.8902], ["Ba", 0.488, 0.0889, 0.723], ["O", 0.7272, 0.5061, 0.8907], ["O", 0.4838, 0.0149, 0.5816], ["Ba", 0.2871, 0.789, 0.7671], ["O", 0.0539, 0.6025, 0.7852], ["Zr", 0.9319, 0.5999, 0.8848], ["Ba", 0.3681, 0.1164, 0.8096], ["O", 0.2087, 0.8694, 0.9641], ["O", 0.6877, 0.7717, 0.5804], ["O", 0.6831, 0.505, 0.7832], ["O", 0.9819, 0.2453, 0.8545], ["O", 0.3436, 0.3795, 0.9732], ["O", 0.0182, 0.6851, 0.9205], ["Ba", 0.4834, 0.6159, 0.9359], ["O", 0.7024, 0.3445, 0.7237], ["O", 0.9002, 0.8224, 0.7605], ["O", 0.9553, 0.3288, 0.7043]]}, "structure_after_r2scan": {"lattice_angstrom": [[9.567, 5.524, 0.0], [-9.567, 5.524, 0.0], [0.0, 0.0, 51.338]], "sites_fractional": [["Ga", 0.9893, 0.4942, 0.5473], ["Ga", 0.1631, 0.8244, 0.5481], ["Ga", 0.0001, 0.0004, 0.5479], ["Ga", 0.1653, 0.3341, 0.5498], ["Ga", 0.34, 0.6661, 0.5502], ["Ga", 0.3276, 0.1624, 0.5438], ["Ga", 0.5152, 0.4956, 0.5451], ["Ga", 0.6707, 0.8309, 0.5481], ["Ga", 0.4967, 0.0041, 0.5482], ["Ga", 0.6566, 0.347, 0.5449], ["Ga", 0.8296, 0.6631, 0.5376], ["Ga", 0.8284, 0.162, 0.5498], ["N", 0.1661, 0.6595, 0.5359], ["N", 0.3262, 0.992, 0.534], ["N", 0.1622, 0.1678, 0.5343], ["N", 0.3409, 0.4989, 0.5366], ["N", 0.5033, 0.8374, 0.5361], ["N", 0.4887, 0.3243, 0.5302], ["N", 0.6654, 0.6673, 0.5317], ["N", 0.8329, 0.9994, 0.5347], ["N", 0.6646, 0.1751, 0.5364], ["N", 0.8301, 0.4975, 0.5315], ["N", 0.0002, 0.8309, 0.5342], ["N", 0.9968, 0.3302, 0.5357], ["Ga", 0.1673, 0.6656, 0.4973], ["Ga", 0.3329, 0.9986, 0.4961], ["Ga", 0.1657, 0.1679, 0.4965], ["Ga", 0.3337, 0.4995, 0.4975], ["Ga", 0.5001, 0.8337, 0.4974], ["Ga", 0.4986, 0.3323, 0.4939], ["Ga", 0.6642, 0.6672, 0.4943], ["Ga", 0.8333, 0.0003, 0.4969], ["Ga", 0.6668, 0.1676, 0.4973], ["Ga", 0.8336, 0.4977, 0.4941], ["Ga", 0.0031, 0.8361, 0.4955], ["Ga", 0.9996, 0.332, 0.4973], ["N", 0.0, 0.5, 0.4835], ["N", 0.1667, 0.8333, 0.4835], ["N", 0.0, 0.0, 0.4835], ["N", 0.1667, 0.3333, 0.4835], ["N", 0.3333, 0.6667, 0.4835], ["N", 0.3333, 0.1667, 0.4835], ["N", 0.5, 0.5, 0.4835], ["N", 0.6667, 0.8333, 0.4835], ["N", 0.5, 0.0, 0.4835], ["N", 0.6667, 0.3333, 0.4835], ["N", 0.8333, 0.6667, 0.4835], ["N", 0.8333, 0.1667, 0.4835], ["Ga", 0.0, 0.5, 0.4453], ["Ga", 0.1667, 0.8333, 0.4453], ["Ga", 0.0, 0.0, 0.4453], ["Ga", 0.1667, 0.3333, 0.4453], ["Ga", 0.3333, 0.6667, 0.4453], ["Ga", 0.3333, 0.1667, 0.4453], ["Ga", 0.5, 0.5, 0.4453], ["Ga", 0.6667, 0.8333, 0.4453], ["Ga", 0.5, 0.0, 0.4453], ["Ga", 0.6667, 0.3333, 0.4453], ["Ga", 0.8333, 0.6667, 0.4453], ["Ga", 0.8333, 0.1667, 0.4453], ["N", 0.1667, 0.6667, 0.4329], ["N", 0.3333, 1.0, 0.4329], ["N", 0.1667, 0.1667, 0.4329], ["N", 0.3333, 0.5, 0.4329], ["N", 0.5, 0.8333, 0.4329], ["N", 0.5, 0.3333, 0.4329], ["N", 0.6667, 0.6667, 0.4329], ["N", 0.8333, 1.0, 0.4329], ["N", 0.6667, 0.1667, 0.4329], ["N", 0.8333, 0.5, 0.4329], ["N", 0.0, 0.8333, 0.4329], ["N", 1.0, 0.3333, 0.4329], ["Ga", 0.1667, 0.6667, 0.3948], ["Ga", 0.3333, 1.0, 0.3948], ["Ga", 0.1667, 0.1667, 0.3948], ["Ga", 0.3333, 0.5, 0.3948], ["Ga", 0.5, 0.8333, 0.3948], ["Ga", 0.5, 0.3333, 0.3948], ["Ga", 0.6667, 0.6667, 0.3948], ["Ga", 0.8333, 1.0, 0.3948], ["Ga", 0.6667, 0.1667, 0.3948], ["Ga", 0.8333, 0.5, 0.3948], ["Ga", 0.0, 0.8333, 0.3948], ["Ga", 1.0, 0.3333, 0.3948], ["N", 0.0, 0.5, 0.3823], ["N", 0.1667, 0.8333, 0.3823], ["N", 0.0, 0.0, 0.3823], ["N", 0.1667, 0.3333, 0.3823], ["N", 0.3333, 0.6667, 0.3823], ["N", 0.3333, 0.1667, 0.3823], ["N", 0.5, 0.5, 0.3823], ["N", 0.6667, 0.8333, 0.3823], ["N", 0.5, 0.0, 0.3823], ["N", 0.6667, 0.3333, 0.3823], ["N", 0.8333, 0.6667, 0.3823], ["N", 0.8333, 0.1667, 0.3823], ["Ga", 0.0, 0.5, 0.3442], ["Ga", 0.1667, 0.8333, 0.3442], ["Ga", 0.0, 0.0, 0.3442], ["Ga", 0.1667, 0.3333, 0.3442], ["Ga", 0.3333, 0.6667, 0.3442], ["Ga", 0.3333, 0.1667, 0.3442], ["Ga", 0.5, 0.5, 0.3442], ["Ga", 0.6667, 0.8333, 0.3442], ["Ga", 0.5, 0.0, 0.3442], ["Ga", 0.6667, 0.3333, 0.3442], ["Ga", 0.8333, 0.6667, 0.3442], ["Ga", 0.8333, 0.1667, 0.3442], ["N", 0.1667, 0.6667, 0.3317], ["N", 0.3333, 1.0, 0.3317], ["N", 0.1667, 0.1667, 0.3317], ["N", 0.3333, 0.5, 0.3317], ["N", 0.5, 0.8333, 0.3317], ["N", 0.5, 0.3333, 0.3317], ["N", 0.6667, 0.6667, 0.3317], ["N", 0.8333, 1.0, 0.3317], ["N", 0.6667, 0.1667, 0.3317], ["N", 0.8333, 0.5, 0.3317], ["N", 0.0, 0.8333, 0.3317], ["N", 1.0, 0.3333, 0.3317], ["H", 0.3333, 1.0, 0.3118], ["H", 0.1667, 0.1667, 0.3118], ["H", 0.3333, 0.5, 0.3118], ["H", 0.5, 0.8333, 0.3118], ["H", 0.6667, 0.6667, 0.3118], ["H", 0.6667, 0.1667, 0.3118], ["H", 0.8333, 0.5, 0.3118], ["H", 0.0, 0.8333, 0.3118], ["H", 1.0, 0.3333, 0.3118], ["Ga", 0.0116, 0.5013, 0.9982], ["Ga", 0.1632, 0.8347, 0.0003], ["Ga", 0.0078, 0.0091, 0.9967], ["Ga", 0.1965, 0.3421, 0.0012], ["Ga", 0.3351, 0.6768, 0.9975], ["Ga", 0.3508, 0.1723, 0.0039], ["Ga", 0.4851, 0.4931, 0.0017], ["Ga", 0.6694, 0.8399, 0.9958], ["Ga", 0.4996, 0.0174, 0.0025], ["Ga", 0.653, 0.3174, 0.0033], ["Ga", 0.8178, 0.6582, 0.9973], ["Ga", 0.8358, 0.1694, 0.9987], ["N", 0.1679, 0.6709, 0.0122], ["N", 0.3257, 0.9953, 0.015], ["N", 0.1768, 0.1673, 0.0126], ["N", 0.3362, 0.5178, 0.0146], ["N", 0.5031, 0.8453, 0.0099], ["N", 0.5049, 0.3435, 0.0157], ["N", 0.6568, 0.6663, 0.0112], ["N", 0.8381, 0.0027, 0.0107], ["N", 0.6751, 0.167, 0.0151], ["N", 0.8315, 0.4925, 0.0095], ["N", 0.9912, 0.8303, 0.0099], ["N", 0.0141, 0.3334, 0.0103], ["Ga", 0.1677, 0.6673, 0.05], ["Ga", 0.3318, 0.9983, 0.0521], ["Ga", 0.1664, 0.1657, 0.0507], ["Ga", 0.3335, 0.5028, 0.0516], ["Ga", 0.5007, 0.8341, 0.0492], ["Ga", 0.5008, 0.3353, 0.0527], ["Ga", 0.6654, 0.6674, 0.0495], ["Ga", 0.8336, 1.0, 0.0491], ["Ga", 0.6684, 0.1662, 0.0521], ["Ga", 0.8341, 0.5, 0.0493], ["Ga", 0.9983, 0.8332, 0.0491], ["Ga", 0.0018, 0.3332, 0.0494], ["N", 0.0, 0.5, 0.0631], ["N", 0.1667, 0.8333, 0.0631], ["N", 0.0, 0.0, 0.0631], ["N", 0.1667, 0.3333, 0.0631], ["N", 0.3333, 0.6667, 0.0631], ["N", 0.3333, 0.1667, 0.0631], ["N", 0.5, 0.5, 0.0631], ["N", 0.6667, 0.8333, 0.0631], ["N", 0.5, 0.0, 0.0631], ["N", 0.6667, 0.3333, 0.0631], ["N", 0.8333, 0.6667, 0.0631], ["N", 0.8333, 0.1667, 0.0631], ["Ga", 0.0, 0.5, 0.1012], ["Ga", 0.1667, 0.8333, 0.1012], ["Ga", 0.0, 0.0, 0.1012], ["Ga", 0.1667, 0.3333, 0.1012], ["Ga", 0.3333, 0.6667, 0.1012], ["Ga", 0.3333, 0.1667, 0.1012], ["Ga", 0.5, 0.5, 0.1012], ["Ga", 0.6667, 0.8333, 0.1012], ["Ga", 0.5, 0.0, 0.1012], ["Ga", 0.6667, 0.3333, 0.1012], ["Ga", 0.8333, 0.6667, 0.1012], ["Ga", 0.8333, 0.1667, 0.1012], ["N", 0.1667, 0.6667, 0.1136], ["N", 0.3333, 1.0, 0.1136], ["N", 0.1667, 0.1667, 0.1136], ["N", 0.3333, 0.5, 0.1136], ["N", 0.5, 0.8333, 0.1136], ["N", 0.5, 0.3333, 0.1136], ["N", 0.6667, 0.6667, 0.1136], ["N", 0.8333, 1.0, 0.1136], ["N", 0.6667, 0.1667, 0.1136], ["N", 0.8333, 0.5, 0.1136], ["N", 0.0, 0.8333, 0.1136], ["N", 1.0, 0.3333, 0.1136], ["Ga", 0.1667, 0.6667, 0.1518], ["Ga", 0.3333, 1.0, 0.1518], ["Ga", 0.1667, 0.1667, 0.1518], ["Ga", 0.3333, 0.5, 0.1518], ["Ga", 0.5, 0.8333, 0.1518], ["Ga", 0.5, 0.3333, 0.1518], ["Ga", 0.6667, 0.6667, 0.1518], ["Ga", 0.8333, 1.0, 0.1518], ["Ga", 0.6667, 0.1667, 0.1518], ["Ga", 0.8333, 0.5, 0.1518], ["Ga", 0.0, 0.8333, 0.1518], ["Ga", 1.0, 0.3333, 0.1518], ["N", 0.0, 0.5, 0.1642], ["N", 0.1667, 0.8333, 0.1642], ["N", 0.0, 0.0, 0.1642], ["N", 0.1667, 0.3333, 0.1642], ["N", 0.3333, 0.6667, 0.1642], ["N", 0.3333, 0.1667, 0.1642], ["N", 0.5, 0.5, 0.1642], ["N", 0.6667, 0.8333, 0.1642], ["N", 0.5, 0.0, 0.1642], ["N", 0.6667, 0.3333, 0.1642], ["N", 0.8333, 0.6667, 0.1642], ["N", 0.8333, 0.1667, 0.1642], ["Ga", 0.0, 0.5, 0.2024], ["Ga", 0.1667, 0.8333, 0.2024], ["Ga", 0.0, 0.0, 0.2024], ["Ga", 0.1667, 0.3333, 0.2024], ["Ga", 0.3333, 0.6667, 0.2024], ["Ga", 0.3333, 0.1667, 0.2024], ["Ga", 0.5, 0.5, 0.2024], ["Ga", 0.6667, 0.8333, 0.2024], ["Ga", 0.5, 0.0, 0.2024], ["Ga", 0.6667, 0.3333, 0.2024], ["Ga", 0.8333, 0.6667, 0.2024], ["Ga", 0.8333, 0.1667, 0.2024], ["N", 0.1667, 0.6667, 0.2148], ["N", 0.3333, 1.0, 0.2148], ["N", 0.1667, 0.1667, 0.2148], ["N", 0.3333, 0.5, 0.2148], ["N", 0.5, 0.8333, 0.2148], ["N", 0.5, 0.3333, 0.2148], ["N", 0.6667, 0.6667, 0.2148], ["N", 0.8333, 1.0, 0.2148], ["N", 0.6667, 0.1667, 0.2148], ["N", 0.8333, 0.5, 0.2148], ["N", 0.0, 0.8333, 0.2148], ["N", 1.0, 0.3333, 0.2148], ["H", 0.3333, 1.0, 0.2347], ["H", 0.1667, 0.1667, 0.2347], ["H", 0.3333, 0.5, 0.2347], ["H", 0.5, 0.8333, 0.2347], ["H", 0.6667, 0.6667, 0.2347], ["H", 0.6667, 0.1667, 0.2347], ["H", 0.8333, 0.5, 0.2347], ["H", 0.0, 0.8333, 0.2347], ["H", 1.0, 0.3333, 0.2347], ["O", 0.4839, 0.4318, 0.8984], ["Zr", 0.8976, 0.2726, 0.8789], ["Ba", 0.724, 0.2919, 0.6063], ["O", 0.6944, 0.2147, 0.8762], ["Ba", 0.7489, 0.9771, 0.6744], ["O", 0.5318, 0.016, 0.773], ["Zr", 0.2274, 0.9427, 0.8705], ["O", 0.8475, 0.837, 0.6453], ["O", 0.3521, 0.6685, 0.5857], ["O", 0.268, 0.1762, 0.7462], ["O", 0.5723, 0.2251, 0.9246], ["Ba", 0.6348, 0.6715, 0.8011], ["O", 0.595, 0.0969, 0.8256], ["O", 0.0274, 0.7932, 0.8756], ["Ba", 0.3215, 0.1137, 0.941], ["Zr", 0.6907, 0.0506, 0.7978], ["O", 0.1565, 0.8226, 0.585], ["Zr", 0.5628, 0.2871, 0.8888], ["O", 0.9345, 0.4898, 0.5813], ["Ba", 0.5498, 0.8627, 0.6097], ["Zr", 0.3009, 0.0031, 0.6012], ["O", 0.3375, 0.1072, 0.6876], ["Ba", 0.8759, 0.2007, 0.7417], ["O", 0.2758, 0.123, 0.6298], ["O", 0.0156, 0.9855, 0.5827], ["O", 0.1625, 0.3424, 0.5858], ["Ba", 0.9901, 0.1343, 0.6133], ["O", 0.8494, 0.2477, 0.7921], ["O", 0.6736, 0.8436, 0.9601], ["Ba", 0.0728, 0.4076, 0.8144], ["O", 0.6609, 0.9324, 0.7194], ["Ba", 0.2042, 0.2483, 0.7023], ["Ba", 0.0318, 0.7531, 0.8164], ["Ba", 0.7318, 0.3793, 0.8239], ["O", 0.8968, 0.5536, 0.6806], ["O", 0.7701, 0.66, 0.8411], ["Ba", 0.6592, 0.5674, 0.6668], ["O", 0.1925, 0.9253, 0.7816], ["Ba", 0.1249, 0.5421, 0.6093], ["O", 0.805, 0.1354, 0.5851], ["Ba", 0.8929, 0.9489, 0.8577], ["O", 0.3497, 0.1722, 0.5792], ["Ba", 0.5156, 0.8661, 0.8576], ["O", 0.9924, 0.4326, 0.9043], ["O", 0.5509, 0.3397, 0.6406], ["Ba", 0.4003, 0.3765, 0.6053], ["O", 0.964, 0.4847, 0.8535], ["O", 0.4479, 0.4885, 0.7016], ["O", 0.5864, 0.675, 0.7483], ["Zr", 0.1899, 0.7148, 0.9412], ["Ba", 0.2697, 0.7607, 0.6816], ["Ba", 0.5257, 0.4006, 0.7431], ["O", 0.5275, 0.3475, 0.8513], ["O", 0.2957, 0.8713, 0.8431], ["Ba", 0.0431, 0.2837, 0.9426], ["O", 0.4983, 0.7578, 0.6732], ["O", 0.1677, 0.0401, 0.8461], ["O", 0.6773, 0.7553, 0.8909], ["Zr", 0.1239, 0.9658, 0.7485], ["O", 0.0463, 0.5173, 0.9629], ["O", 0.4988, 0.1679, 0.9794], ["Ba", 0.7979, 0.4304, 0.9443], ["O", 0.7858, 0.9748, 0.7697], ["O", 0.9017, 0.3457, 0.642], ["O", 0.1802, 0.8603, 0.7254], ["Zr", 0.8363, 0.3447, 0.6793], ["O", 0.6216, 0.4582, 0.5722], ["Ba", 0.2833, 0.3061, 0.8631], ["O", 0.7613, 0.6229, 0.9631], ["O", 0.4677, 0.5875, 0.8475], ["O", 0.7402, 0.7493, 0.7033], ["Zr", 0.51, 0.69, 0.7104], ["Ba", 0.8924, 0.554, 0.7512], ["Zr", 0.7841, 0.8547, 0.7407], ["O", 0.0441, 0.0519, 0.9618], ["O", 0.3369, 0.6782, 0.9611], ["Ba", 0.8696, 0.7469, 0.6006], ["O", 0.6981, 0.9095, 0.8236], ["Ba", 0.9864, 0.8313, 0.6849], ["O", 0.9849, 0.006, 0.7228], ["Zr", 0.4412, 0.1433, 0.6552], ["O", 0.6318, 0.1638, 0.6707], ["O", 0.382, 0.9562, 0.6354], ["Zr", 0.6172, 0.584, 0.8688], ["Ba", 0.6387, 0.0227, 0.9311], ["O", 0.8799, 0.125, 0.904], ["O", 0.3357, 0.6889, 0.7204], ["O", 0.3038, 0.8294, 0.911], ["Ba", 0.886, 0.8359, 0.9336], ["O", 0.813, 0.1949, 0.9641], ["O", 0.3484, 0.1262, 0.8896], ["Ba", 0.5191, 0.0767, 0.7218], ["O", 0.7508, 0.4965, 0.8906], ["O", 0.4775, 0.0155, 0.5841], ["Ba", 0.3013, 0.7735, 0.7642], ["O", 0.0713, 0.5922, 0.7866], ["Zr", 0.9546, 0.5886, 0.886], ["Ba", 0.3909, 0.1019, 0.8085], ["O", 0.1991, 0.8619, 0.9646], ["O", 0.685, 0.7899, 0.5819], ["O", 0.68, 0.4741, 0.7815], ["O", 0.0089, 0.2346, 0.8532], ["O", 0.3459, 0.3796, 0.9735], ["O", 0.0036, 0.6686, 0.9233], ["Ba", 0.5099, 0.5977, 0.9387], ["O", 0.7388, 0.3161, 0.7203], ["O", 0.9165, 0.7983, 0.7587], ["O", 0.9591, 0.2773, 0.6944]]}, "definitions": "The barrier for holes is the channel's valence edge less the insulator's, and that for electrons is the insulator's conduction edge less the channel's. By our own rule, the glass's valence edge passes over one filled level for every 20 anions, which in oxides usually puts it 0.2 to 0.7 eV under the highest, and with nitrogen can put it further. Its conduction edge passes over up to as many empty levels that are spread over fewer than ten atoms.", "run_times": ["r²SCAN and HSE06 on the channel's crystal (4 atoms): 11 s on 16 vCPUs (Intel Xeon).", "melt, quench and vibrations of the glass with PET-MAD, 6 runs (92 atoms): 1,248 to 2,220 s each on 4 vCPUs (AMD EPYC, Intel Xeon).", "r²SCAN relaxation of the glass in the DFT code, 6 runs (92 atoms): 288 to 543 s each on 16 vCPUs (AMD EPYC, Intel Xeon).", "levels of the glass in the DFT code, once with HSE06 and twice with dielectric-dependent PBE0, 6 runs (92 atoms): 293 to 688 s each on 16 vCPUs (AMD EPYC, Intel Xeon).", "melt and quench of the insulator on the channel with PET-MAD, 10 runs (276 atoms): 887 to 1,829 s each on 16 vCPUs (AMD EPYC, Intel Xeon).", "r²SCAN relaxation of the stack in the DFT code, 10 runs (366 atoms): 358 to 1,946 s each on 16 vCPUs (AMD EPYC, Intel Xeon)."]}